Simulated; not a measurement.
{"formula": "Y3Fe7Ni2", "space_group": "R-3m", "property": "magnetic ground state among collinear orders", "method": {"name": "r²SCAN", "program": "dft", "known_error": "On metals of V to Ni other than oxides and halides in our tests, it told rightly whether a magnet has a net moment or is an antiferromagnet in 82 of 96, made strong magnets' net moments 14% too large on average, and gave moments to 13 of 22 that have no magnetic order. Its competing phases and elements may have used any of our builds. Put on one zero, their energies agreed within 0.13 meV per atom in nine of ten, but about one magnetic run in fifty ended in another state."}, "notes": ["The moments are spins alone, and a site's is that within a sphere whose radius is about 0.4 of its atom's shortest bond.", "A label such as Y1 counts that element's sites, in the structure's order.", "Moments that are too large can reverse the polarisation's sign, as they do in iron.", "r²SCAN puts the magnetic metals Cr, Fe and Co too low in energy beside many of their compounds, so one that has been made can seem unstable, most of all where that element is among its competing phases.", "In our tests r²SCAN made most magnetic metals' net moments too large, a few by over half. A weak moment can be several times too large, and even a large one may not be real."], "caution": "Some of these results are doubtful; see the notes after them.", "values": {"magnetic_order": "ferrimagnetic", "kind_of_order_is_decided_in_this_method": true, "net_moment_μB_per_formula_unit": 15.95, "magnetisation_T": 1.0, "site_moments_μB": {"Y1": -0.31, "Y2": -0.51, "Fe1": 2.52, "Fe2": 2.71, "Ni": 0.67}, "spin_polarisation_at_fermi_level_percent": -49, "list_of_orders": [{"order": "parallel spins on Fe1 and Fe2 with Y2 opposed", "energy_meV_per_magnetic_atom": 0}, {"order": "spins opposed in none of the Fe2–Fe2 pairs at 2.54 Å, none of the Fe1–Fe2 pairs at 2.56 Å, none of the Fe2–Fe2 pairs at 2.57 Å and all at 4.00 Å", "energy_meV_per_magnetic_atom": 10.5}, {"order": "spins opposed in none of the Fe2–Fe2 pairs at 2.54 Å, none of the Fe1–Fe2 pairs at 2.56 Å, 2/3 of the Fe2–Fe2 pairs at 2.57 Å and 1/3 at 4.00 Å", "energy_meV_per_magnetic_atom": 86}]}, "structure": {"cell": {"a": 5.105, "c": 24.661}, "sites": [["Y", "3a", 0, 0, 0], ["Y", "6c", 0, 0, 0.142], ["Fe", "3b", 0, 0, 0.5], ["Fe", "18h", 0.1659, 0.8341, 0.4147], ["Ni", "6c", 0, 0, 0.3322]], "relaxed_in": "r²SCAN", "starting_structure": "a calculated one from the Alexandria database"}, "ground_state": {"method": "r²SCAN", "program": "dft", "energy_above_hull_meV_per_atom": 78}, "notes_on_the_results": {"notes": ["By their coarse meshes of k-points, the list's energies can be several meV off.", "The polarisation is averaged over about 0.1 eV, and is negative since it favours the minority spin.", "This is the lowest state found from 13 collinear starts. The list's distances and energies, per Fe or Ni atom, are from rougher runs with fewer k-points, on the structure relaxed from parallel spins. With the two compared states relaxed and with the full k-points, the best other state whose large spins aren't parallel lies 10.0 meV per Fe or Ni atom higher. The list leaves out further states, from +95 up."]}}